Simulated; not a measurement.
{"formula": "VRuRh4", "space_group": "Cmmm", "property": "Bader charges", "method": {"name": "r²SCAN, with Bader's analysis of the density", "program": "our DFT code", "known_error": "In our tests on over 100 crystals, our DFT code's and VASP's mean charges of an element differed by 0.01 e in the median, and by about 0.3 e at most, in perchlorates, where our DFT code's match a calculation with all the electrons."}, "notes": ["A Bader charge is not an oxidation state: in a salt it's usually smaller, and in an alloy it also counts how the atoms share the space.", "Our own script averages the atoms' charges, and gives any maximum of the density on a bond between two like atoms of a non-metal or metalloid to those atoms.", "Electrons between the atoms, as in an electride, count as an atom's unless the density has a maximum there."], "structure": {"cell": {"a": 3.776, "b": 11.371, "c": 3.782}, "sites": [["V", "2a", 0, 0, 0], ["Ru", "2c", 0.5, 0, 0.5], ["Rh", "4i", 0, 0.3384, 0], ["Rh", "4j", 0, 0.1625, 0.5]], "relaxed_in": "r²SCAN", "starting_structure": "a calculated one from the Alexandria database"}, "values": {"mean_charges_e": {"V": 1.28, "Ru": -0.13, "Rh": -0.29}, "mean_basin_volumes_Å3": {"V": 8.9, "Ru": 14.2, "Rh": 14.5}}, "ground_state": {"method": "r²SCAN", "program": "our DFT code", "energy_above_hull_meV_per_atom": 46, "magnetic_order": "none"}, "run_times": {"this_property": ["Our DFT code, r²SCAN single point with Bader charges (6 atoms, 972 k-points): 27 s on 4 vCPUs (Intel Xeon)."]}}